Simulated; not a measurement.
{"material": "amorphous Al₀.₆Ca₀.₄O₁.₃ on GaN", "family": "amorphous insulators on GaN and silicon carbide", "design": {"channel": "GaN", "host": "Al", "guest": "Ca", "share": 0.4, "nitrogen": 0}, "what": "one cell of amorphous Al₀.₆Ca₀.₄O₁.₃", "formula": "Al30Ca20O65", "method": "Quenched from the melt with the learned potential PET-MAD, which also gave the vibrations, and relaxed with its cell in r²SCAN (our DFT code). The gap with vibrations is from one snapshot, so its difference from the gap at rest is noisy. A gap is at Γ. It passes over one filled level for every 20 anions, and up to as many empty ones that are spread over fewer than ten atoms. Our DFT code is version 0.2.0, and VASP is version 6.6.1, in our patched build r10. PET-MAD gives forces in two ways, as the gradient of its energy and by a quicker direct prediction, which needn't agree with it. This cell was quenched with the gradient, and the glasses in the method's own check against measurements with the direct forces. The optical permittivity is from r²SCAN in VASP.", "check_against_measurements": {"summary": "Barriers for holes were compared with 18 photoemission values from three groups, mostly of simple oxides on GaN. A change of insulator within one group's values was 0.63 eV off, against 1.03 eV for predicting no change, but among the metal oxides alone it was hardly better than predicting no change. Barriers for electrons failed the same check (1.6 eV off, no better than no change), and oxynitrides, the interface's own dipole and the other properties are unchecked.", "properties": {"barrier for holes": {"bar": "missed, with an error in a change of 0.63 eV, where 0.5 was allowed and predicting no change gives 1.03", "least_change_taken_as_resolved": "0.65 eV"}}, "failed": {"barrier for electrons": "an error in a change of 1.63 eV, against a bar of 0.50 and 1.60 for predicting no change"}}, "known_limit": "Against 12 measured cases on GaN and SiC, ten of this method's conduction edges were within about 0.8 eV, as often high as low. MgO's was about 3 eV too low, and that of an oxide of Al and Ti 1.5 eV too high. So a change in the barrier for electrons between insulators was no better than predicting none.", "caveats": ["By our own rule, a cell is partly crystallised if its cations' strongest Bragg peak is over half a perfect crystal's. Glassy ones have 0.15 to 0.4 of it, and some lie between.", "The hybrid's gaps of these glasses can miss those of real films by about 2 eV either way. Silica's is 9.9 eV against a measured 8.9 (Afanas'ev and Stesmans, 2000), and MgO's barriers on GaN are 2.3 eV for holes and 0.1 for electrons, against a measured 1.2 and 2.8 (Supardan and colleagues, 2019)."], "quench_ps": 13.8, "partly_crystallised": false, "density_g_cm3": 2.859, "optical_permittivity_zz": 2.804, "gap_ev": {"r2scan": 3.924, "hse06": 4.927, "dielectric_dependent_pbe0": 6.628, "dielectric_dependent_pbe0_with_vibrations": 6.354}, "cations": {"Al": {"anions_around": 4.167, "median_bond_angstrom": 1.774}, "Ca": {"anions_around": 6.0, "median_bond_angstrom": 2.406}}, "largest_force_left_ev_angstrom": 0.047, "structure_from_learned_potential": {"lattice_angstrom": [[11.593, 0.0, 0.0], [0.0, 11.593, 0.0], [0.0, 0.0, 11.593]], "sites_fractional": [["O", 0.6745, 0.0641, 0.1611], ["O", 0.7986, 0.8406, 0.5618], ["O", 0.1542, 0.6267, 0.3533], ["O", 0.2584, 0.3982, 0.693], ["Al", 0.4727, 0.282, 0.2306], ["O", 0.8618, 0.3176, 0.603], ["O", 0.4812, 0.2141, 0.0879], ["Al", 0.3211, 0.2299, 0.0619], ["Ca", 0.3199, 0.585, 0.758], ["Al", 0.3327, 0.8861, 0.8609], ["O", 0.2241, 0.8487, 0.2218], ["Al", 0.4815, 0.9126, 0.6895], ["Al", 0.2035, 0.7633, 0.3469], ["Ca", 0.6419, 0.9524, 0.9086], ["Al", 0.3031, 0.1821, 0.3534], ["O", 0.0547, 0.2476, 0.3598], ["Al", 0.8379, 0.6929, 0.5551], ["Ca", 0.9604, 0.8319, 0.7834], ["Al", 0.5831, 0.6914, 0.5942], ["Al", 0.585, 0.7878, 0.3134], ["O", 0.6161, 0.4756, 0.3798], ["O", 0.085, 0.226, 0.6529], ["O", 0.241, 0.3631, 0.0446], ["O", 0.975, 0.3607, 0.1713], ["Al", 0.1452, 0.0373, 0.9608], ["Al", 0.9579, 0.2931, 0.7159], ["O", 0.4082, 0.5262, 0.9273], ["O", 0.8408, 0.1007, 0.4521], ["O", 0.2109, 0.067, 0.3377], ["O", 0.6774, 0.1387, 0.9379], ["O", 0.2762, 0.6013, 0.1179], ["Al", 0.7981, 0.2432, 0.4875], ["O", 0.3244, 0.766, 0.4414], ["Ca", 0.0718, 0.1903, 0.1771], ["Ca", 0.5073, 0.3615, 0.8766], ["O", 0.2108, 0.9698, 0.8386], ["Ca", 0.8829, 0.8885, 0.3873], ["Al", 0.1396, 0.0815, 0.7393], ["O", 0.6487, 0.2374, 0.5181], ["O", 0.9917, 0.6922, 0.9144], ["O", 0.9062, 0.6951, 0.4213], ["O", 0.4589, 0.1702, 0.346], ["O", 0.6457, 0.4044, 0.7524], ["O", 0.5736, 0.8585, 0.0731], ["Al", 0.6445, 0.1961, 0.0893], ["Ca", 0.2103, 0.8487, 0.5987], ["O", 0.6309, 0.2789, 0.2303], ["Ca", 0.0646, 0.5292, 0.5807], ["O", 0.7686, 0.2925, 0.047], ["O", 0.334, 0.8239, 0.9944], ["Ca", 0.6511, 0.1038, 0.3465], ["Ca", 0.2473, 0.4655, 0.2585], ["Al", 0.8275, 0.1848, 0.9529], ["Ca", 0.8023, 0.5028, 0.7449], ["O", 0.0022, 0.434, 0.7671], ["Ca", 0.4734, 0.1488, 0.5505], ["O", 0.998, 0.9893, 0.2313], ["O", 0.5579, 0.773, 0.4662], ["O", 0.8193, 0.882, 0.0701], ["O", 0.8163, 0.3291, 0.3617], ["Al", 0.9624, 0.3583, 0.3245], ["Al", 0.6933, 0.9157, 0.1469], ["O", 0.3739, 0.5304, 0.399], ["Al", 0.4963, 0.5328, 0.3092], ["O", 0.1059, 0.8666, 0.4119], ["O", 0.0963, 0.1489, 0.8699], ["O", 0.4457, 0.9928, 0.8264], ["O", 0.7101, 0.61, 0.5903], ["O", 0.9942, 0.6794, 0.1896], ["O", 0.0592, 0.9225, 0.0079], ["O", 0.3612, 0.8091, 0.7355], ["Ca", 0.4545, 0.6795, 0.0628], ["O", 0.8685, 0.2282, 0.8167], ["Al", 0.3933, 0.1394, 0.799], ["Al", 0.2788, 0.5041, 0.0056], ["Al", 0.2353, 0.2709, 0.6214], ["Ca", 0.1414, 0.7406, 0.0625], ["O", 0.9246, 0.113, 0.0423], ["O", 0.4945, 0.2221, 0.7287], ["Al", 0.7069, 0.4038, 0.2838], ["Ca", 0.8547, 0.6728, 0.0709], ["O", 0.7711, 0.4935, 0.1792], ["Al", 0.3388, 0.6227, 0.5093], ["O", 0.0735, 0.9789, 0.6512], ["Al", 0.9405, 0.9707, 0.0879], ["O", 0.5926, 0.8019, 0.699], ["O", 0.5311, 0.6667, 0.2457], ["O", 0.4836, 0.9086, 0.3107], ["Al", 0.0162, 0.5455, 0.8857], ["Ca", 0.038, 0.1084, 0.4859], ["O", 0.6083, 0.0119, 0.6565], ["Al", 0.1327, 0.9527, 0.2868], ["O", 0.3467, 0.2268, 0.9086], ["O", 0.2794, 0.139, 0.6955], ["Ca", 0.1749, 0.3295, 0.8599], ["O", 0.3036, 0.2606, 0.224], ["O", 0.7897, 0.914, 0.7955], ["Ca", 0.6882, 0.2054, 0.7242], ["O", 0.2933, 0.2466, 0.4879], ["Al", 0.7142, 0.9025, 0.6678], ["O", 0.2193, 0.6409, 0.6006], ["O", 0.7144, 0.8573, 0.2856], ["O", 0.1679, 0.5339, 0.9032], ["Al", 0.8578, 0.4089, 0.0882], ["Al", 0.436, 0.8674, 0.4455], ["Al", 0.0013, 0.6217, 0.3284], ["O", 0.8971, 0.4929, 0.968], ["O", 0.4515, 0.4316, 0.2081], ["O", 0.9976, 0.4841, 0.3929], ["Ca", 0.385, 0.949, 0.142], ["O", 0.4055, 0.9555, 0.5603], ["O", 0.2354, 0.0956, 0.0703], ["O", 0.4606, 0.6023, 0.6052], ["O", 0.9321, 0.652, 0.666], ["Ca", 0.5847, 0.4293, 0.5679]]}, "structure_after_r2scan": {"lattice_angstrom": [[11.434, 0.289, 0.022], [0.289, 11.563, 0.767], [0.022, 0.767, 11.702]], "sites_fractional": [["O", 0.6817, 0.0789, 0.1805], ["O", 0.8191, 0.8355, 0.5692], ["O", 0.1647, 0.6207, 0.3859], ["O", 0.239, 0.3944, 0.6498], ["Al", 0.4657, 0.299, 0.2226], ["O", 0.8689, 0.2188, 0.5858], ["O", 0.4809, 0.2458, 0.0806], ["Al", 0.3184, 0.2298, 0.049], ["Ca", 0.3348, 0.6145, 0.7842], ["Al", 0.3511, 0.8803, 0.8726], ["O", 0.2203, 0.8414, 0.2315], ["Al", 0.486, 0.9081, 0.682], ["Al", 0.2049, 0.7607, 0.3683], ["Ca", 0.6475, 0.9725, 0.9099], ["Al", 0.2992, 0.1798, 0.3376], ["O", 0.0514, 0.2208, 0.3389], ["Al", 0.8626, 0.6873, 0.6029], ["Ca", 0.9613, 0.8907, 0.8281], ["Al", 0.6022, 0.6868, 0.6109], ["Al", 0.5868, 0.7792, 0.3138], ["O", 0.6307, 0.4887, 0.3742], ["O", 0.09, 0.2028, 0.6226], ["O", 0.1997, 0.3381, 0.0146], ["O", 0.9612, 0.3722, 0.1566], ["Al", 0.1558, 0.0551, 0.9558], ["Al", 0.9593, 0.2585, 0.6926], ["O", 0.3779, 0.4995, 0.9472], ["O", 0.816, 0.0786, 0.4266], ["O", 0.2409, 0.0481, 0.3303], ["O", 0.6712, 0.1548, 0.9515], ["O", 0.2244, 0.5666, 0.1191], ["Al", 0.7834, 0.2196, 0.464], ["O", 0.336, 0.7605, 0.4463], ["Ca", 0.075, 0.2131, 0.1485], ["Ca", 0.5164, 0.3293, 0.8697], ["O", 0.2458, 0.9952, 0.8522], ["Ca", 0.895, 0.8586, 0.375], ["Al", 0.1564, 0.0819, 0.7284], ["O", 0.6397, 0.2452, 0.5071], ["O", 0.9806, 0.7238, 0.9567], ["O", 0.9433, 0.6571, 0.4811], ["O", 0.4567, 0.1785, 0.3414], ["O", 0.6497, 0.3821, 0.7421], ["O", 0.5744, 0.8968, 0.0758], ["Al", 0.6439, 0.2149, 0.097], ["Ca", 0.217, 0.8491, 0.6024], ["O", 0.6266, 0.3014, 0.2215], ["Ca", 0.0902, 0.5348, 0.5995], ["O", 0.7556, 0.3197, 0.0273], ["O", 0.3379, 0.8001, 0.0054], ["Ca", 0.6304, 0.0724, 0.3618], ["Ca", 0.2362, 0.4527, 0.3078], ["Al", 0.8165, 0.2079, 0.9481], ["Ca", 0.812, 0.4607, 0.7707], ["O", 0.9918, 0.4, 0.7076], ["Ca", 0.4679, 0.1608, 0.544], ["O", 0.0028, 0.9902, 0.2254], ["O", 0.5706, 0.7623, 0.4698], ["O", 0.8201, 0.9152, 0.0626], ["O", 0.8197, 0.3339, 0.3554], ["Al", 0.9658, 0.3483, 0.3087], ["Al", 0.6941, 0.9368, 0.149], ["O", 0.3957, 0.518, 0.4431], ["Al", 0.4927, 0.5385, 0.3281], ["O", 0.1061, 0.8682, 0.4209], ["O", 0.095, 0.1563, 0.842], ["O", 0.4658, 0.9805, 0.8161], ["O", 0.7347, 0.6063, 0.622], ["O", 0.9759, 0.7128, 0.2381], ["O", 0.0592, 0.9441, 0.9991], ["O", 0.3666, 0.8093, 0.7513], ["Ca", 0.4159, 0.6173, 0.0859], ["O", 0.8579, 0.2372, 0.8075], ["Al", 0.3934, 0.1301, 0.7927], ["Al", 0.2307, 0.4862, 0.0026], ["Al", 0.2249, 0.2705, 0.5876], ["Ca", 0.1303, 0.749, 0.0873], ["O", 0.9283, 0.1411, 0.0366], ["O", 0.5026, 0.2092, 0.7232], ["Al", 0.7051, 0.4139, 0.2741], ["Ca", 0.8408, 0.7009, 0.1099], ["O", 0.7597, 0.5121, 0.158], ["Al", 0.3549, 0.6174, 0.5355], ["O", 0.0859, 0.9675, 0.6786], ["Al", 0.9448, 0.9937, 0.0861], ["O", 0.6068, 0.7993, 0.6995], ["O", 0.5037, 0.6801, 0.2527], ["O", 0.4977, 0.9147, 0.3122], ["Al", 0.9939, 0.6066, 0.8764], ["Ca", 0.0067, 0.0925, 0.492], ["O", 0.6003, 0.006, 0.606], ["Al", 0.1398, 0.9593, 0.2871], ["O", 0.3508, 0.2132, 0.8997], ["O", 0.2944, 0.1397, 0.6728], ["Ca", 0.1562, 0.3455, 0.8255], ["O", 0.2997, 0.2713, 0.2045], ["O", 0.7807, 0.9588, 0.7705], ["Ca", 0.6979, 0.1875, 0.7066], ["O", 0.2765, 0.2651, 0.4502], ["Al", 0.7197, 0.9088, 0.6515], ["O", 0.2355, 0.6497, 0.6218], ["O", 0.7241, 0.8271, 0.2694], ["O", 0.1422, 0.5471, 0.88], ["Al", 0.8453, 0.4293, 0.0682], ["Al", 0.442, 0.8645, 0.4465], ["Al", 0.0116, 0.6118, 0.3573], ["O", 0.8896, 0.5091, 0.9395], ["O", 0.4367, 0.452, 0.2311], ["O", 0.028, 0.4623, 0.3628], ["Ca", 0.3879, 0.924, 0.1443], ["O", 0.3977, 0.9436, 0.5545], ["O", 0.2366, 0.0937, 0.0721], ["O", 0.4769, 0.6034, 0.6331], ["O", 0.9494, 0.6505, 0.7291], ["Ca", 0.5855, 0.4278, 0.5667]]}, "run_times": ["r²SCAN and HSE06 on the channel's crystal in our DFT code (4 atoms): 11 s on 16 vCPUs (Intel Xeon).", "melt and quench of the insulator on the channel with PET-MAD, 10 runs (299 atoms): 815 to 3,025 s each on 16 vCPUs (AMD EPYC, Intel Xeon).", "r²SCAN relaxation of the stack in our DFT code, 10 runs (389 atoms): 316 to 1,166 s each on 16 vCPUs (AMD EPYC, Intel Xeon).", "melt, quench and vibrations of the glass with PET-MAD, on its energy's gradient, 6 runs (115 atoms): 3,771 to 4,023 s each on 4 vCPUs (AMD EPYC).", "r²SCAN relaxation of the glass in our DFT code, 6 runs (115 atoms): 104 to 429 s each on 16 vCPUs (AMD EPYC, Intel Xeon).", "levels of the glass in our DFT code, once with HSE06 and twice with dielectric-dependent PBE0, 6 runs (115 atoms): 161 to 285 s each on 16 vCPUs (AMD EPYC, Intel Xeon)."]}